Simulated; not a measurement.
{"formula": "InAlN2", "space_group": "I-42d", "property": "electric field gradients and quadrupole couplings", "method": {"name": "r²SCAN", "program": "dft", "known_error": "In our tests on 74 crystals, 83 quadrupole couplings of various elements lay typically 10% from the measured ones, and within 25% four times in five, though small ones can be far off."}, "notes": ["The gradients are for atoms at rest. Vzz is the tensor's principal value of largest size. A coupling is the size of eQVzz/h, for the isotope's tabulated quadrupole moment Q (Stone, IAEA, INDC(NDS)-0833, 2021).", "Spin–orbit coupling is left out, which can move the gradients at and beside In. In our tests it moved some heavy elements' by next to nothing, and Bi's in Bi₂Se₃ by over half.", "The remaining notes are on the crystal's structure and ground state.", "The gap in r²SCAN is typically 20 to 30% too narrow, by our tests."], "structure": {"cell": {"a": 4.707, "c": 9.184}, "sites": [["In", "4a", 0, 0, 0], ["Al", "4b", 0, 0, 0.5], ["N", "8d", 0.2985, 0.25, 0.125]], "relaxed_in": "r²SCAN", "starting_structure": "a calculated one from the Alexandria database"}, "values": {"sites": {"In": {"Vzz_1e21_V_per_m2": 5.0, "asymmetry": 0.0, "isotope": "115In", "quadrupole_coupling_size_MHz": 93.3, "highest_NQR_line_MHz": 15.6}, "Al": {"Vzz_1e21_V_per_m2": -0.6, "asymmetry": 0.0, "Vzz_axis": "along c", "isotope": "27Al", "quadrupole_coupling_size_MHz": 2.12, "highest_NQR_line_MHz": 0.635}, "N": {"Vzz_1e21_V_per_m2": -2.38, "asymmetry": 0.26, "isotope": "14N", "quadrupole_coupling_size_MHz": 1.18, "highest_NQR_line_MHz": 0.959}}}, "ground_state": {"method": "r²SCAN", "program": "dft", "energy_above_hull_meV_per_atom": 35, "magnetic_order": "none"}, "notes_on_the_results": {"notes": ["By Löwdin's projections, Al's p orbital along the axis of Vzz holds 0.46 electrons, and the two across it 0.45 each on average. These counts move charge from anions to cations, so they compare only between sites with like neighbours, and to about 0.03 electron. In our tests an imbalance of under 0.2 electron followed the gradient poorly.", "The remaining notes are on the crystal's structure and ground state.", "Another structure of this formula, one from the Materials Project in space group Pna2_1, lies 22 meV per atom below the crystal."]}, "run_times": {"this_property": ["r²SCAN single point with electric field gradients (8 atoms, 400 k-points): 7 s on 4 vCPUs (AMD EPYC).", "r²SCAN single point (8 atoms, 400 k-points): 9 s on 4 vCPUs (AMD EPYC).", "Together these used 64 vCPU-seconds."]}}